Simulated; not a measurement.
{"formula": "C14H19NO3", "space_group": "P2_1", "property": "relaxed structure and formation energy", "method": {"name": "r²SCAN+rVV10", "program": "dft", "known_error": "On molecular and organic crystals with hydrogen in our tests, none with a Hubbard U, it put 14 formation energies 0.1 eV per atom below their measured enthalpies, and made volumes 5% too small, on average. Its competing phases and elements may have used any of our builds. Put on one zero, their energies agreed within 0.13 meV per atom in nine of ten, but about one magnetic run in fifty ended in another state."}, "notes": ["The hull is built from a list of measured and predicted phases of these elements, in the same method. Most of those were relaxed by a learned potential and then loosely by DFT, which in a few left the potential's cell as it was.", "The formation energy leaves out zero-point energy, which matters with so much hydrogen.", "The cohesive energy is relative to free atoms, and not to free molecules.", "An organic compound can lie far above the hull and still keep, since its bonds change only over high barriers.", "The groups are judged by their atoms' distances, and leave out bonds to metals.", "A label such as C1 counts that element's sites, in the structure's order.", "The formation energy is relative to graphite, H₂ molecules, O₂ molecules and N₂ molecules.", "Our list of phases has no other structure of this formula, so none was compared.", "In a crystal of molecules, the gap in r²SCAN+rVV10 was typically 35 to 45% narrower than by G₀W₀ in our tests."], "structure": {"cell": {"a": 6.027, "b": 8.208, "c": 13.194, "beta": 104.09}, "sites": [["C", "2a", 0.0213, -0.0052, 0.2092], ["C", "2a", 0.0219, 0.6058, 0.0764], ["C", "2a", 0.0684, 0.0833, 0.0303], ["C", "2a", 0.0689, 0.5256, 0.9067], ["C", "2a", 0.0855, 0.7825, 0.7405], ["C", "2a", 0.1632, 0.5561, 0.6481], ["C", "2a", 0.2021, 0.0035, 0.6278], ["C", "2a", 0.2478, 0.7002, 0.5986], ["C", "2a", 0.2566, 0.8377, 0.6778], ["C", "2a", 0.2513, 0.5737, 0.1206], ["C", "2a", 0.2801, 0, 0.2491], ["C", "2a", 0.2989, 0.4922, 0.952], ["C", "2a", 0.3728, 0.0509, 0.5644], ["C", "2a", 0.3906, 0.5172, 0.0579], ["H", "2a", 0.0359, 0.3734, 0.7746], ["H", "2a", 0.0876, 0.1468, 0.8746], ["H", "2a", 0.0312, 0.9977, 0.574], ["H", "2a", 0.0867, 0.3296, 0.2943], ["H", "2a", 0.1334, 0.8184, 0.8225], ["H", "2a", 0.1213, 0.7263, 0.5255], ["H", "2a", 0.1737, 0.2251, 0.6797], ["H", "2a", 0.2472, 0.1109, 0.0633], ["H", "2a", 0.2764, 0.2797, 0.5384], ["H", "2a", 0.3266, 0.973, 0.3325], ["H", "2a", 0.3491, 0.1195, 0.2373], ["H", "2a", 0.3231, 0.5926, 0.2034], ["H", "2a", 0.3592, 0.909, 0.2088], ["H", "2a", 0.4059, 0.4444, 0.9035], ["H", "2a", 0.4104, 0.675, 0.5796], ["H", "2a", 0.3944, 0.9492, 0.5141], ["H", "2a", 0.4273, 0.8428, 0.7312], ["H", "2a", 0.4303, 0.9924, 0.9077], ["H", "2a", 0.4597, 0.5744, 0.3815], ["O", "2a", 0.1596, 0.4127, 0.6172], ["O", "2a", 0.2027, 0.1161, 0.7099], ["O", "2a", 0.3007, 0.1857, 0.4971], ["N", "2a", 0.0886, 0.6052, 0.7308]], "relaxed_in": "r²SCAN+rVV10", "before_relaxation": {"source": "a measured one from the Crystallography Open Database", "space_group": "P2_1", "cell": {"a": 6.195, "b": 8.289, "c": 13.274, "beta": 103.35}, "sites": [["C", "2a", 0.0155, 0, 0.2068], ["C", "2a", 0.0439, 0.6035, 0.0789], ["C", "2a", 0.048, 0.0839, 0.0263], ["C", "2a", 0.0785, 0.5283, 0.9075], ["C", "2a", 0.0859, 0.7845, 0.7397], ["C", "2a", 0.1692, 0.5579, 0.6506], ["C", "2a", 0.1995, 0.0011, 0.6258], ["C", "2a", 0.2469, 0.7002, 0.5993], ["C", "2a", 0.2534, 0.8383, 0.6767], ["C", "2a", 0.2639, 0.5721, 0.118], ["C", "2a", 0.2661, 0.0118, 0.2431], ["C", "2a", 0.2992, 0.4959, 0.9493], ["C", "2a", 0.3701, 0.0507, 0.5656], ["C", "2a", 0.394, 0.5182, 0.0538], ["H", "2a", 0.0252, 0.3897, 0.7784], ["H", "2a", 0.0444, 0.138, 0.8773], ["H", "2a", 0.0527, 0.9964, 0.5784], ["H", "2a", 0.0613, 0.3262, 0.2901], ["H", "2a", 0.1318, 0.8197, 0.8112], ["H", "2a", 0.1446, 0.7243, 0.5339], ["H", "2a", 0.1711, 0.2036, 0.6832], ["H", "2a", 0.1968, 0.1086, 0.0526], ["H", "2a", 0.2941, 0.2664, 0.5348], ["H", "2a", 0.3089, 0.993, 0.3163], ["H", "2a", 0.3137, 0.1174, 0.2279], ["H", "2a", 0.3257, 0.5872, 0.1882], ["H", "2a", 0.3341, 0.9323, 0.2078], ["H", "2a", 0.3871, 0.4581, 0.9063], ["H", "2a", 0.393, 0.6808, 0.5869], ["H", "2a", 0.3976, 0.9602, 0.524], ["H", "2a", 0.4017, 0.8429, 0.7228], ["H", "2a", 0.4562, 0.9969, 0.9199], ["H", "2a", 0.4916, 0.5766, 0.3858], ["O", "2a", 0.1722, 0.415, 0.6229], ["O", "2a", 0.1932, 0.1124, 0.7072], ["O", "2a", 0.302, 0.1864, 0.4995], ["N", "2a", 0.0919, 0.608, 0.7318]]}}, "values": {"formation_energy_eV_per_atom": -0.247, "energy_above_hull_meV_per_atom": 141, "cohesive_energy_eV_per_atom": 4.72, "band_gap_eV": 4.76, "gap_is_direct": false, "least_direct_gap_eV": 4.78, "density_g_per_cm3": 1.31, "volume_Å3_per_atom": 8.56, "magnetic_order": "none", "covalent_groups_of_non_metals_per_formula_unit": {"C14H19NO3": 1}, "dimensions_of_bonding": 0, "is_polar": true, "nearest_neighbours_Å": {"H–O": 0.98, "C–H": 1.08, "C–O": 1.24, "C–N": 1.34, "C–C": 1.39}, "neighbours": {"C1": "1 H at 1.09 Å, 1 N at 1.46 Å and 2 C at 1.51 and 1.52 Å", "C2, C3, C10, C12 and C14": "1 H at 1.08 to 1.09 Å and 2 C at 1.39 to 1.40 Å (C–C–C 120 to 121°)", "C4": "3 C (1 at 1.39, 1 at 1.40 and 1 at 1.51 Å)", "C5": "2 H at 1.09 and 1.10 Å (108° apart), 1 N at 1.46 Å and 1 C at 1.54 Å (N–C–C 103°)", "C6": "1 O at 1.24 Å, 1 N at 1.34 Å and 1 C at 1.50 Å", "C7": "1 H at 1.10 Å, 1 O at 1.42 Å and 2 C at 1.51 and 1.53 Å", "C8": "2 H at 1.09 and 1.10 Å (108° apart) and 2 C at 1.50 and 1.53 Å (C–C–C 104°)", "C9": "1 H at 1.10 Å and 3 C (1 at 1.51, 1 at 1.53 and 1 at 1.54 Å)", "C11": "3 H at 1.09 Å and 1 C at 1.52 Å", "C13": "2 H at 1.09 and 1.10 Å (108° apart), 1 O at 1.42 Å and 1 C at 1.53 Å (O–C–C 113°)", "H1, H2, H3, H4, H5, H6, H8, H10, H11, H12, H13, H14, H15, H16, H17, H18 and H19": "1 C at 1.08 to 1.10 Å", "H7": "1 O at 0.98 Å, facing 1 O at 1.74 Å (O–H···O 171°)", "H9": "1 O at 0.98 Å, facing 1 O at 1.77 Å (O–H···O 162°)", "O1": "1 C at 1.24 Å", "O2 and O3": "1 H at 0.98 Å and 1 C at 1.42 Å", "N": "3 C (1 at 1.34 and 2 at 1.46 Å)"}, "lowest_mixture_of_other_formulas": [{"formula": "CH4", "space_group": "I-43m", "share_of_atoms": 0.338, "formation_energy_eV_per_atom": -0.258, "structure_is_from": "the Materials Project"}, {"formula": "C", "share_of_atoms": 0.311}, {"formula": "NH3·H2O", "space_group": "Pbca", "share_of_atoms": 0.189, "formation_energy_eV_per_atom": -0.675}, {"formula": "H2O", "space_group": "R-3", "share_of_atoms": 0.162, "formation_energy_eV_per_atom": -1.067, "structure_is_from": "the Materials Project"}], "energy_above_that_mixture_meV_per_atom": 141}, "measured": ["Measured at 83 K: a = 6.195 Å, b = 8.289 Å, c = 13.274 Å and β = 103.35° (Blaser and Boyd, Acta Crystallographica E, 2008; COD 2219226). The relaxed volume is 4.5% smaller. In the measured cell, the relaxed fractional coordinates put every atom but H within 0.14 Å of its measured place, and every H within 0.32 Å. A measured place of H is often rough, above all where it was found with X-rays, which hardly see H and put it too near the atom that it is bonded to."], "notes_on_the_results": {"notes": ["DFT reaches this structure both by itself and after a learned potential has taken the relaxation's first steps. No distortion of lower symmetry was looked for, except any that an order of spins or orbitals brings, so the crystal may be unstable against one.", "The strongest bonds, judged by their lengths, form separate C₁₄H₁₉O₃N groups, and the shortest contact between those is H–O at 1.74 Å. Between atoms other than H it is O–O at 2.71 Å.", "No moments survive from a start with parallel spins.", "The band gap is indirect, from Γ to a point near k = (0.29, 0.27, −0.35). The least direct gap lies at Γ. Here k is in the reciprocal axes of the conventional cell."]}, "run_times": {"relaxation_and_ground_state": ["The learned potential PET-MAD, first guess at the structure, which DFT may not use (74 atoms): 51 s on 4 vCPUs (AMD EPYC).", "r²SCAN+rVV10 single point, 2 runs (74 atoms, 16 k-points, spin-polarised): 28 to 36 s each on 16 vCPUs (Intel Xeon).", "r²SCAN+rVV10 relaxation, 3 runs (74 atoms): from 45 s (16 k-points, 13 steps) to 64 s (12 k-points, 11 steps) on 16 vCPUs (Intel Xeon), summing to 2.9 min.", "r²SCAN+rVV10 single point with band energies, 2 runs (74 atoms, 16 k-points): 40 s (bands at 45 k-points) and 41 s (bands at 90 k-points) on 16 vCPUs (Intel Xeon).", "Together these used 88 vCPU-minutes."]}}